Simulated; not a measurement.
{"property": "adsorption energy", "adsorbate": "GaMe3", "adsorbate_name": "trimethylgallium", "adsorbate_formula": "C3H9Ga", "surface": "bare NiAl(110)", "series": ["Adsorption of compounds of Ga on bare NiAl(110), changing the ligands", "Adsorption of the compounds MMe3 on bare NiAl(110), changing the central atom M", "Adsorption of GaMe3 on bare silicides and aluminides, changing the compound"], "definition": "The energy of the slab with one adsorbate, less those of the relaxed clean slab and the free adsorbate, so that a negative one means binding. It has no zero-point, thermal or spin–orbit term.", "method": "Plane-wave PAW DFT, with a dipole correction and Gaussian smearing of 0.2 eV, extrapolated to none. r²SCAN+rVV10 relaxed the slabs at a cutoff of 570 eV with a shifted 2×2 mesh, and their energies are single points with a Γ-centred 3×3 mesh. rev-vdW-DF2 and vdW-DF2 each relaxed the lowest structure and its references again, with no search of its own (so a looser form may be lower in it) and with the slab scaled to its own lattice, at 510 eV (570 for vdW-DF2). The free adsorbate is in a box, at Γ with 0.01 eV of smearing, relaxed from a conformer that the learned potential OrbMol chose. The DFT code's cutoffs are the middle of a smooth edge, and its single points have its search for lower electronic states. The slab's runs have no spin.", "slab": "The slab was cut from the bulk crystal, with 4 atomic layers. The lowest 2 are held at the bulk's places. Its cell has 32 Ni and 32 Al, and one adsorbate on one side, which is 1.08 per nm².", "search": "The learned potential PET-MAD with D3 and another learned potential proposed poses from 240 starts and 48 further moves. DFT took a few steps in 21 trials, and went on to relax 12. The search was for the whole molecule, and didn't look for its reactions, whose products may lie much lower. Starts were put in contact, so a barrier may lie between the gas and a structure here.", "known_errors": "Against 21 measured energies of atoms, CH₃, CO and NO on late transition metals, most at a higher coverage than ours, r²SCAN+rVV10 failed our check. It missed them by 0.55 eV on average (23% of their mean), always binding too strongly, and changes between like cases by 0.14 eV (38%). The other methods' errors in the energies were 20% in rev-vdW-DF2, 8% in vdW-DF2 and 8% in RPBE. For CO and NO alone r²SCAN+rVV10's error was 51%, and it put CO on another site on 4 of 5 metals where it is measured on top. None of those adsorbates had Ga. Against the RPA on its own structures, on Cu, Ru, Mo and TiN, r²SCAN+rVV10 bound molecules more strongly by 0.42 eV on average (44%, in 38 cases), and atoms and radicals by 0.45 eV (12%, in 17). rev-vdW-DF2 did so by 21% and 13%. In 70 random cases, two searches that were at least as thorough as this one differed by over 0.05 eV in five (by up to 1.2 eV, or about 50%), and in a sixth only one of them found a minimum with the molecule whole. So a lower structure is missed in a few per cent or more. In 25 cases, 1.3 to 2 times the area moved the energy by 0.02 eV on average (1%), and 0.19 at most. On ten metallic faces two more held layers moved CO's and O's energies by 0.06 eV on average (2%), and by 0.13 at most.", "outcome": "No start stayed whole when DFT relaxed it, even one that began with no bond to the surface, so there is no value for the whole adsorbate. The rest is for the lowest product of those starts or of the same at other sites, which needn't be the lowest that there is.", "energy_of_that_product_eV": {"r²SCAN+rVV10": -1.4, "rev-vdW-DF2": -1.09, "vdW-DF2": -0.59}, "agreement": "The 3 functionals agree on the sign. They span 0.81 eV, or 58% of r²SCAN+rVV10's value.", "in_r²SCAN+rVV10": {"geometry": {"about": "A bond here is a distance within 0.4 Å of the sum of two covalent radii, or 0.3 Å with H.", "binding": "It is split into C2H6Ga (bonded to the surface's Ni) and CH3 (bonded to the surface's Al and Ni). Within the adsorbate 1 Ga–C bond opened.", "bonds_to_the_surface": {"adsorbate Ga (which had bonds to 3 C) to surface Ni": {"ang": [2.51, 2.54], "bond_index_ICOBI": [0.28, 0.26]}, "adsorbate C (which had bonds to 1 Ga and 3 H) to surface Al": {"ang": [2.16], "bond_index_ICOBI": [0.52]}, "adsorbate C (which had bonds to 1 Ga and 3 H) to surface Ni": {"ang": [2.24, 2.25], "bond_index_ICOBI": [0.16, 0.15]}}, "height_of_its_lowest_C_over_the_outermost_Al_and_Ni_ang": 1.66, "its_most_changed_bonds_free_and_adsorbed_ang": {"Ga–C": [[1.96, 1.996], [1.96, 1.995]], "C–H": [[1.09, 1.107], [1.093, 1.103], [1.093, 1.102], [1.09, 1.094]]}, "largest_move_in_the_slab_but_for_H_ang": {"Ni": 0.12}, "shortest_distance_to_its_periodic_images_ang": 2.7}, "rVV10's_term_within_the_whole_eV": -0.48, "bader_charges_e": {"net_on_the_adsorbate's_atoms": -0.63, "at_its_closest_bonds_before_and_after": {"adsorbate Ga (which had bonds to 3 C)": [1.31, 0.81], "surface Al": [1.51, 1.86], "adsorbate C (which had bonds to 1 Ga and 3 H)": [-0.41, -0.7], "surface Ni": [-1.81, -1.87]}}, "dipole_of_the_free_adsorbate_debye": 0.0, "work_function_clean_and_covered_eV": [4.87, 4.34], "d_band_centre_of_the_clean_site_from_the_fermi_level_eV": {"Ni": -1.65}, "other_relaxed_structures": [{"binding": "It is split into C2H6Ga (bonded to the surface's Ni) and CH3 (bonded to the surface's Al and Ni). Within the adsorbate 1 Ga–C bond opened.", "energy_from_the_same_zero_eV": -1.2}], "structure": {"about": "In Å, from the slab's nearest atom, with z along the outward normal.", "cell_ang": [[11.43, 0.0, 0.0], [-5.715, 8.082, 0.0], [0.0, 0.0, 27.0]], "adsorbate": ["Ga -4.19 4.03 2.06", "C -4.15 2.44 3.25", "H -3.26 2.50 3.87", "H -4.18 1.45 2.78", "H -5.02 2.52 3.91", "C -4.31 5.63 3.25", "H -4.12 6.60 2.79", "H -3.59 5.49 4.06", "H -5.32 5.64 3.68", "C -1.36 0.64 1.68", "H -2.23 0.07 2.05", "H -0.46 0.09 2.01", "H -1.36 1.57 2.26"], "nearest_atoms_of_the_slab": ["Ni 0.00 0.00 0.00", "Ni -2.70 0.00 0.00", "Al -1.37 2.11 0.09", "Ni -2.85 4.06 -0.06", "Ni -5.59 4.03 -0.06", "Al -4.21 6.11 0.08", "Al -4.24 1.99 0.05", "Al -1.35 -2.11 0.04", "Al 1.52 2.03 0.07", "Al -4.21 -2.01 0.10", "Ni -2.76 8.10 -0.08", "Ni -5.67 0.00 -0.08", "Ni 0.09 4.06 -0.08", "Al -1.36 0.01 -2.01", "Al -1.37 6.06 0.12"]}}, "as_the_other_functionals_relaxed_it": {"rev-vdW-DF2": {"lattice_longer_by_percent": 0.8, "bond_from_its_Ga_to_Ni_ang": 2.55}, "vdW-DF2": {"lattice_longer_by_percent": 2.8, "binding": "It is split into C2H6Ga (bonded to the surface's Ni) and CH3 (bonded to the surface's Al). Within the adsorbate 1 Ga–C bond opened.", "bond_from_its_Ga_to_Ni_ang": 2.45}}, "orbital_levels_from_the_vacuum_eV": {"about": "An empty level within 1.2 eV of the vacuum is left out.", "r²SCAN+rVV10": {"free_adsorbate": {"highest_filled": -6.41}}}, "runs_below": "They are those on the slab with its adsorbate, and any that ran out of memory. The references' had like inputs, and are left out with their warnings. The first steps were stopped after six on purpose, which the DFT code can call a failure.", "run_times": ["relaxations with a learned potential, and not DFT (77 atoms): 25 s on one shared H100.", "search for poses with the learned potential PET-MAD-S 1.6.0 and D3 (77 atoms): 981 s on 16 vCPUs (AMD EPYC).", "r²SCAN+rVV10 first steps from several poses in the DFT code, 6 runs (77 atoms): 277 to 1,617 s each on 8 vCPUs (AMD EPYC, Intel Xeon).", "r²SCAN+rVV10 relaxation, 12 runs (77 atoms): 126 to 1,050 s each on 8 vCPUs (AMD EPYC, Intel Xeon).", "r²SCAN+rVV10 single point, 2 runs (77 atoms): 652 to 905 s each on 8 vCPUs (Intel Xeon).", "rev-vdW-DF2 relaxation (77 atoms): 170 s on 8 vCPUs (Intel Xeon).", "rev-vdW-DF2 single point (77 atoms): 79 s on 8 vCPUs (Intel Xeon).", "vdW-DF2 relaxation (77 atoms): 463 s on 8 vCPUs (AMD EPYC).", "vdW-DF2 single point (77 atoms): 74 s on 8 vCPUs (AMD EPYC)."]}